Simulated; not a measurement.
{"formula": "CoPO4", "space_group": "Pna2_1", "property": "a calculation that gave no result", "of": {"calculation": "magnetocrystalline anisotropy", "settings": {"functional": "r2SCAN", "self-consistent": false}}, "method": {"name": "magnetocrystalline anisotropy, for the crystal as relaxed in r²SCAN+U (U = 2.3 eV on Co)", "program": "dft"}, "notes": ["The remaining notes are on the crystal's structure and ground state.", "In our tests on oxides, the gap in r²SCAN with a U missed measured ones by 0.5 eV on average, and was about as often too wide as too narrow.", "r²SCAN+U can choose the wrong magnetic order, or give one to a crystal that really has none."], "caution": "The crystal's structure or ground state is in some doubt; see the notes after the results.", "structure": {"cell": {"a": 10.43, "b": 5.08, "c": 6.657}, "sites": [["Co", "4a", 0.1527, 0.1667, 0], ["P", "4a", 0.0963, 0.6687, 0.2552], ["O", "4a", 0.0433, 0.2516, 0.7942], ["O", "4a", 0.1028, 0.3708, 0.2166], ["O", "4a", 0.1448, 0.8126, 0.0669], ["O", "4a", 0.1769, 0.7346, 0.4423]], "relaxed_in": "r²SCAN+U (U = 2.3 eV on Co)", "starting_structure": "a calculated one from the Materials Project"}, "ground_state": {"method": "r²SCAN+U", "program": "dft", "energy_above_hull_meV_per_atom": 68, "magnetic_order": "antiferromagnetic"}, "notes_on_the_results": {"notes": ["The anisotropy is not settled, since the spins' response to spin–orbit coupling comes out unstable. An unstable response may be the method's fault, or the calculated collinear order may be no minimum.", "The remaining notes are on the crystal's structure and ground state.", "Another structure of this formula, one from the Materials Project in space group Cmcm, lies 53 meV per atom below the crystal.", "Another structure of this formula, one from the Materials Project in space group Pnma, lies 46 meV per atom below the crystal."]}, "run_times": {"this_calculation": ["r²SCAN single point with force-theorem magnetic anisotropy, stopped by an error, 3 runs (24 atoms, 32 k-points, spin-polarised): 73 s to 2.2 min each on 16 vCPUs (AMD EPYC), summing to 4.8 min."]}}